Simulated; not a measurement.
{"step": "BN(CH3)2* → N(CH3)2* + B*", "face": "Mo(321)", "about": "Part of a network of reactions for the thermal atomic layer deposition of Mo on itself. The slab was cut from the crystal at rev-vdW-DF2's lattice (a = 3.149 Å), and is 8.2 Å thick, with its lowest 45% of atoms held. It has narrow (110) terraces, between close-packed steps. In rev-vdW-DF2's tests of this slab with Cl, CO and an adatom, a finer k-mesh than the energies' moved an energy of adsorption by up to 0.02 eV (0.9%), a wider cell (where the site was the same) by 0.010 eV (0.5%), and more held layers by 0.007 eV (0.4%), where the percentages are of those energies' mean size.", "method": "Plane-wave PAW DFT in our DFT code. rev-vdW-DF2 made the structures and vibrations, from starts that learned potentials proposed, and r²SCAN+rVV10, optB88-vdW and RPBE are single points on those structures. optB88-vdW is close kin to rev-vdW-DF2, so their agreement shows little, and RPBE has no dispersion, so it binds large fragments too weakly. A star marks what is adsorbed. Each fragment is alone in its cell on a clean face, where a film that grows is crowded and rough. Energies are electronic, with no zero-point energy unless they say so. The slab is Mo66, with its lowest 30 atoms held, in a cell of 1.11 nm² by 25 Å, with a dipole correction. Its k-mesh is 2×2 shifted for structures and 3×3 for energies, which are extrapolated from a Gaussian smearing of 0.2 eV. Each energy had a search for lower electronic states. rev-vdW-DF2's also tested for a magnet, and the other methods have spin only where it found one. Wavenumbers are with the slab held still, so by the reduced mass the stretch of a bond to one of its atoms is too low, by up to about half where that atom is much the lighter. Reactants and products are each at their lowest found, and apart, from runs that aren't among those timed here. Atoms count as bonded within 1.22 times the sum of their covalent radii plus 0.1 Å, and hollows of different stacking aren't told apart.", "search": "The learned potential PET-MAD began 18 scans and 40 guesses with the bonds half made, and refined the lowest, which it also tried at 24 other places. Another learned potential climbed from 32 copies of the lowest tops. DFT tried 2 of the lowest paths, and a lower one may exist. Moves between sites and conformers are taken to be faster than the step. One calculator jumped between all these structures, which is the likely cause of any warning on its trajectory's energy.", "known_errors": ["Against 15 barriers of small molecules on Ru, Rh, Ir and NiAl, derived from measurements (three are those of functionals that match molecular beams, one of them RPBE), the mean absolute error was 0.41 eV (46% of the mean size) in rev-vdW-DF2, 0.50 (55%) in r²SCAN+rVV10, 0.35 (39%) in optB88-vdW and 0.16 (18%) in RPBE. On average rev-vdW-DF2 put the 7 from the gas 0.56 eV (77%) too low, the 5 splittings on the surface 0.29 eV (31%) too low and the 3 recombinations 0.28 eV (22%) too high. In rev-vdW-DF2, 29 differences between them of over 0.2 eV (0.87 on average) were 58% off, and 86% had the right sign. So rev-vdW-DF2 missed our pass mark (0.2 eV and 25%, with differences under 50% off and 85% right in sign). RPBE met it. Trends between faces are barely tested. No measured case had a halogen, a precursor or a large ligand, or was on Mo or a silicide.", "A random 162 steps were searched again on PET-MAD alone, about three times as hard and from another seed. In rev-vdW-DF2 its top was over 0.1 eV lower (about 14% of a typical barrier) in 24, and that much higher in 11. Only 10 of the lower ones were converged saddles that lead to the products, and those were at most 0.5 eV lower.", "As a test of the program alone, VASP made r²SCAN+rVV10 single points on the same structures for 1099 steps of smaller fragments without spin. Its barriers differed from our DFT code's by a mean 0.004 eV (0.6% of their mean size), and by at most 0.03."], "outcome": "The top is a saddle that was converged on DFT's forces, with a negative curvature along its mode. DFT relaxations from its two sides gave the structures before and after it. Those could stop at 0.05 eV/Å, so either may be a shelf and no true minimum.", "top_above_the_reactants_eV": {"rev-vdW-DF2": 1.22, "r²SCAN+rVV10": 1.22, "optB88-vdW": 1.21, "RPBE": 1.08, "range": "0.14 eV, 12% of their mean size (0.01 eV without RPBE)"}, "reaction_energy_eV": {"rev-vdW-DF2": 0.11, "r²SCAN+rVV10": 0.02, "optB88-vdW": 0.08, "RPBE": -0.02, "range": "0.13 eV, of values near zero (0.09 eV without RPBE)", "signs": "too near zero to tell"}, "rates": {"about": "By transition-state theory, at kT/h over the highest in free energy of the top and the two sides, with no tunnelling, diffusion or count of equivalent paths. Where two fragments meet, a constant is per site, and is to be multiplied by both coverages. The adsorbate's atoms vibrate harmonically on a rigid slab, with imaginary modes and those under 50 cm⁻¹ raised to that, which understates the entropy of what is loosely bound.", "°C": [200, 300, 400], "forward": {"rev-vdW-DF2_zero_point_change_to_the_top_eV": -0.08, "rev-vdW-DF2_prefactor_over_the_top_at_300_°C_per_s": "2.4e+13", "log10_rate_constant_per_s": {"rev-vdW-DF2": [1.2, 3.4, 5.0], "r²SCAN+rVV10": [1.2, 3.4, 4.9], "optB88-vdW": [1.4, 3.5, 5.0], "RPBE": [2.7, 4.6, 6.0], "range": [1.5, 1.2, 1.1], "range_without_RPBE": [0.2, 0.1, 0.1]}}, "backward": {"rev-vdW-DF2_zero_point_change_to_the_top_eV": -0.04, "rev-vdW-DF2_prefactor_over_the_top_at_300_°C_per_s": "9.8e+12", "log10_rate_constant_per_s": {"rev-vdW-DF2": [1.6, 3.6, 5.0], "r²SCAN+rVV10": [0.6, 2.8, 4.3], "optB88-vdW": [1.4, 3.4, 4.9], "RPBE": [1.6, 3.6, 5.0], "range": [1.0, 0.8, 0.7], "range_without_RPBE": [1.0, 0.8, 0.7]}}}, "in_rev-vdW-DF2": {"apart": {"BN(CH3)2*": "B to 4 Mo; N to 1 Mo", "B*": "B to 4 Mo", "N(CH3)2*": "N to 2 Mo"}, "along_the_path": {"before": {"eV_against_the_top_on_the_structures_mesh": -1.23, "parting_B1–N2_Å": 1.5, "bonded": "B to 4 Mo; N to 1 Mo"}, "top": {"eV_against_the_top_on_the_structures_mesh": 0.0, "parting_B1–N2_Å": 2.38, "bonded": "B to 4 Mo; N to 1 Mo"}, "after": {"eV_against_the_top_on_the_structures_mesh": -1.17, "parting_B1–N2_Å": 3.45, "bonded": "B to 4 Mo; N to 2 Mo"}}, "at_the_top": {"bonds_to_the_slab_Å": {"B1–Mo(s)": [2.15, 2.18, 2.31, 2.35], "N2–Mo(s)": [2.03]}, "own_bonds_Å": {"N2–C3": 1.45, "N2–C7": 1.46}, "bader_charge_e": -0.98, "bader_charges_e": {"B1": -0.6, "N2": -1.04, "C3": 0.34, "C7": 0.32}, "work_function_eV": {"clean": 4.45, "with_it": 3.98}, "d_band_centre_of_the_bonded_atoms_when_clean_eV": -0.2, "largest_move_of_a_slab_atom_Å": 0.27, "wavenumbers_cm-1": "172i 60 85 110 167 215 236 279 329 466 481 513 906 1008 1038 1086 1120 1194 1371 1376 1392 1400 1413 1430 2823 2863 2903 2922 2935 2940", "structure_Å": "B1 0.00 0.00 0.15; N2 -0.76 -1.26 2.03; C3 -1.49 -0.26 2.78; H4 -0.85 0.61 3.04; H5 -1.90 -0.69 3.71; H6 -2.35 0.14 2.20; C7 0.43 -1.69 2.75; H8 0.15 -2.15 3.72; H9 1.11 -0.83 2.94; H10 1.01 -2.43 2.17; Mo(s) 0.84 -1.44 -1.44; Mo(s) -1.24 0.46 -1.54; Mo(s) 1.75 0.98 -0.69; Mo(s) -1.13 -2.05 0.19"}}, "run_times": ["a search for a fragment's poses with the learned potential PET-MAD (76 atoms): 307 s on 16 vCPUs (AMD EPYC).", "a search for a step's saddles with the learned potential PET-MAD (76 atoms): 679 s on 16 vCPUs (AMD EPYC).", "rev-vdW-DF2 search for a saddle and its ends in our DFT code, with the learned potential PET-MAD choosing the steps (76 atoms): 1,242 s on 16 vCPUs (Intel Xeon).", "rev-vdW-DF2 relaxation of a slab in our DFT code (66 atoms): 29 s on 16 vCPUs (AMD EPYC).", "rev-vdW-DF2 single point on a slab in our DFT code, with a search for lower electronic states, 3 runs (66 to 76 atoms): 16 to 463 s each on 16 vCPUs (AMD EPYC).", "r²SCAN+rVV10 single point on a slab in our DFT code, with a search for lower electronic states, 2 runs (66 to 76 atoms): 117 to 138 s each on 16 vCPUs (AMD EPYC).", "optB88-vdW single point on a slab in our DFT code, with a search for lower electronic states, 2 runs (66 to 76 atoms): 36 to 61 s each on 16 vCPUs (AMD EPYC).", "RPBE single point on a slab in our DFT code, with a search for lower electronic states, 2 runs (66 to 76 atoms): 34 to 42 s each on 16 vCPUs (AMD EPYC).", "searches for saddles and their ends with a learned potential, and not DFT (76 atoms): 10 s on one shared H100.", "rev-vdW-DF2 force constants of an adsorbate by finite differences in our DFT code, 2 runs (76 atoms): 558 to 596 s each on 16 vCPUs (AMD EPYC)."]}